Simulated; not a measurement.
{"formula": "MgRu2O8", "space_group": "P1", "property": "Raman spectrum", "method": {"name": "harmonic modes at Γ, from force constants by displacements in r²SCAN+rVV10", "program": "The DFT code, with our own scripts for the modes and their symmetries", "known_error": "In our tests on 11 magnets with a gap, ten of them with a U, half of 62 measured Raman lines were met within 1.2%, and nine in ten within 3.8%."}, "notes": ["Only a few kinds of bond are examined in naming a mode's motion, so it may also stretch others.", "The lines' areas aren't calculated.", "Scattering by magnons is left out.", "The remaining notes are on the crystal's structure and ground state.", "Without a U, the gap in r²SCAN+rVV10 of a compound with moments on an open d shell can be several times too narrow.", "r²SCAN+rVV10 can choose the wrong magnetic order, or give one to a crystal that really has none."], "caution": "Some of these results are doubtful; see the notes after them.", "structure": {"cell": {"a": 5.471, "b": 5.574, "c": 6.873, "alpha": 70.9, "beta": 72.42, "gamma": 67.31}, "sites": [["Mg", "1a", 0, 0, 0], ["Ru", "1a", 0.3112, 0.2655, 0.4913], ["Ru", "1a", 0.6865, 0.6615, 0.0789], ["O", "1a", 0.0498, 0.2632, 0.7068], ["O", "1a", 0.2395, 0.1875, 0.3024], ["O", "1a", 0.3554, 0.5736, 0.4053], ["O", "1a", 0.3842, 0.8596, -0.0062], ["O", "1a", 0.5913, 1.0347, 0.5695], ["O", "1a", 0.7882, 0.7722, 0.2443], ["O", "1a", 0.773, 0.314, 0.1177], ["O", "1a", 0.9264, 0.7649, 0.8604]], "relaxed_in": "r²SCAN+rVV10", "starting_structure": "a calculated one from the Materials Project"}, "values": {"lines_allowed_by_symmetry": 30, "strongest_line_cm-1": null, "strongest_line_percent_of_area": null, "strongest_line_efficiency_1e-9_per_cm_per_sr": null, "total_efficiency_1e-9_per_cm_per_sr": null, "lines": [{"frequency_cm-1": 56, "symmetry": "A", "kinetic_energy_and_motion": "O 53%, Ru 37%"}, {"frequency_cm-1": 73, "symmetry": "A", "kinetic_energy_and_motion": "O 73%, Ru 26%; turns RuO₄ groups"}, {"frequency_cm-1": 79, "symmetry": "A", "kinetic_energy_and_motion": "O 55%, Ru 43%; shifts RuO₄ groups"}, {"frequency_cm-1": 101, "symmetry": "A", "kinetic_energy_and_motion": "O 83%, Ru 16%; turns RuO₄ groups"}, {"frequency_cm-1": 105, "symmetry": "A", "kinetic_energy_and_motion": "O 59%, Ru 40%; shifts RuO₄ groups"}, {"frequency_cm-1": 127, "symmetry": "A", "kinetic_energy_and_motion": "O 76%, Ru 23%; turns RuO₄ groups"}, {"frequency_cm-1": 130, "symmetry": "A", "kinetic_energy_and_motion": "O 74%; turns RuO₄ groups"}, {"frequency_cm-1": 165, "symmetry": "A", "kinetic_energy_and_motion": "O 95%; turns RuO₄ groups"}, {"frequency_cm-1": 203, "symmetry": "A", "kinetic_energy_and_motion": "O 75%, Mg 23%"}, {"frequency_cm-1": 225, "symmetry": "A", "kinetic_energy_and_motion": "O 73%, Mg 20%; bends RuO₄ groups"}, {"frequency_cm-1": 243, "symmetry": "A", "kinetic_energy_and_motion": "O 72%, Ru 16%; bends RuO₄ groups"}, {"frequency_cm-1": 268, "symmetry": "A", "kinetic_energy_and_motion": "O 90%; bends RuO₄ groups"}, {"frequency_cm-1": 299, "symmetry": "A", "kinetic_energy_and_motion": "O 80%; bends RuO₄ groups"}, {"frequency_cm-1": 305, "symmetry": "A", "kinetic_energy_and_motion": "O 70%, Mg 21%; bends RuO₄ groups"}, {"frequency_cm-1": 315, "symmetry": "A", "kinetic_energy_and_motion": "O 88%; bends RuO₄ groups"}, {"frequency_cm-1": 320, "symmetry": "A", "kinetic_energy_and_motion": "O 92%; bends RuO₄ groups"}, {"frequency_cm-1": 327, "symmetry": "A", "kinetic_energy_and_motion": "O 81%; bends RuO₄ groups"}, {"frequency_cm-1": 346, "symmetry": "A", "kinetic_energy_and_motion": "O 78%, Ru 19%; bends RuO₄ groups"}, {"frequency_cm-1": 371, "symmetry": "A", "kinetic_energy_and_motion": "O 73%, Mg 21%; bends RuO₄ groups"}, {"frequency_cm-1": 379, "symmetry": "A", "kinetic_energy_and_motion": "Mg 47%, O 39%"}, {"frequency_cm-1": 431, "symmetry": "A", "kinetic_energy_and_motion": "Mg 57%, O 32%; stretches Mg–O"}, {"frequency_cm-1": 433, "symmetry": "A", "kinetic_energy_and_motion": "O 84%; bends RuO₄ groups"}, {"frequency_cm-1": 768, "symmetry": "A", "kinetic_energy_and_motion": "O 88%; stretches Ru–O"}, {"frequency_cm-1": 806, "symmetry": "A", "kinetic_energy_and_motion": "O 95%; stretches Ru–O"}, {"frequency_cm-1": 833, "symmetry": "A", "kinetic_energy_and_motion": "O 84%, Ru 16%; stretches Ru–O antisymmetrically"}, {"frequency_cm-1": 854, "symmetry": "A", "kinetic_energy_and_motion": "O 86%; stretches Ru–O antisymmetrically"}, {"frequency_cm-1": 896, "symmetry": "A", "kinetic_energy_and_motion": "O 87%; stretches Ru–O"}, {"frequency_cm-1": 920, "symmetry": "A", "kinetic_energy_and_motion": "O 87%; stretches Ru–O"}, {"frequency_cm-1": 956, "symmetry": "A", "kinetic_energy_and_motion": "O 89%; stretches Ru–O"}, {"frequency_cm-1": 970, "symmetry": "A", "kinetic_energy_and_motion": "O 82%, Ru 18%; stretches Ru–O antisymmetrically"}], "optical_modes_by_where_symmetry_allows_them": {"Raman and infrared": "30A"}}, "ground_state": {"method": "r²SCAN+rVV10", "program": "dft", "energy_above_hull_meV_per_atom": 245, "magnetic_order": "ferromagnetic", "kind_of_order_is_decided_in_this_method": false}, "notes_on_the_results": {"notes": ["No program here can calculate the response to a field of this crystal in r²SCAN+rVV10.", "In its harmonic spectrum, by frozen waves, a mode at Γ or on the zone's boundary is too soft, beside the calculation's noise, to be sure of its frequency or that it's real.", "The remaining notes are on the crystal's structure and ground state.", "The crystal's relaxation moved far from the starting structure.", "The crystal's strongest bonds, judged by their lengths, formed layers before its relaxation, and now form a three-dimensional network.", "Started from a learned potential's guess instead, DFT relaxes the crystal into another form, with space group P1 and 13.56 Å³ per atom, which is 43 meV per atom lower.", "Another structure of this formula, one from the Materials Project in space group C2/m, lies 84 meV per atom below the crystal.", "The ground state leaves out spin–orbit coupling, which is strong on Ru, and can change or remove the moments, and with them the order and any gap."]}, "run_times": {"this_property": ["r²SCAN+rVV10 finite-difference Γ-point phonons with their ground state, 2 runs (11 atoms, spin-polarised): 9.0 min (245 k-points) and 33 min (864 k-points) on 16 vCPUs (AMD EPYC)."]}}